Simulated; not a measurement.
{"material": "NiSi on GaP(110)", "family": "semiconductors under one contact", "design": {"semiconductor": "GaP", "face": "(110)", "contact": "NiSi"}, "name": "NiSi on GaP(110)", "semiconductor": "GaP", "semiconductor_face": "(110)", "contact": "NiSi", "contact_structure": "MnP type", "contact_space_group": "Pnma", "spin": "none, so any magnetic order is left out", "terminating_element": null, "segregated_element": null, "method": "Periodic cells of alternating semiconductor and contact, each with two interfaces and its own orientation of the contact, which takes the strain. The learned potential PET-MAD chose each cell's endings and arrangement. Our DFT code then relaxed all but the semiconductor's middle in r²SCAN (PAW, 480 eV). A barrier joins r²SCAN's Fermi level to the bulk's HSE06 band edges through the electrostatic potential in that middle, with spin–orbit coupling in the valence edge. It and the interface energy are means of the cell's two interfaces. The interface energy is against the bulk semiconductor and the strained contact, whose strain energy is the learned potential's, at the chemical potentials given, which are in the middle of any range that is left free, and against the pure element for any added atoms. That with no reservoir has each cell at the potentials that favour it least, of those that the two crystals allow. A relaxation has settled once its forces are under 0.12 eV/Å and the next step promises under 0.03 eV, or once they are under 0.35 eV/Å and two steps have gained under 0.03 eV.", "check_against_measurements": {"summary": "The calculated electron barriers were compared with 84 published values, for cleanly laid metals and a few silicides on 16 semiconductors, and their difference between two semiconductors under one contact was 0.42 eV off (root mean square), or 0.38 eV without two partly finished cases. Diamond, SiC, GaN and ZnO were then set aside, as their barriers had been 0.6 to 1.2 eV off in separate checks of changing the contact, and on the other eleven it was 0.30 eV off, against 0.58 eV for predicting none, with barriers that were 0.16 eV too low on average, and nearly 0.4 eV on ZnS, ZnTe and CdTe. The difference between two contacts on one III–V crystal was worse than predicting none, and so was that between two nitrides or other such compounds on Si or Ge. On Ge, counting a later comparison, six of the seven contacts that were calculated under 0.35 eV measure 0.49 to 0.60. The ordered alloys, InAs, GaSb, AlSb, AlP, BP, BAs, BeTe, CdSe, the polar faces of CdS, compound contacts on any of these but Si and Ge, hole barriers, interface energies and the effect of changing the face are unchecked.", "properties": {"electron barrier": {"bar": "missed, with an error in a change of 0.42 eV, against a bar of 0.40 and 1.50 for predicting no change, once two partly finished cases are counted", "least_change_taken_as_resolved": "0.45 eV"}}, "failed": {"a barrier's change between two contacts on one III–V crystal": "an error in a change of 0.22 eV, against a bar of 0.40 and 0.17 for predicting no change", "a barrier's change between two nitrides or other such compounds on Si or Ge": "an error in a change of 0.36 eV, against a bar of 0.40 and 0.26 for predicting no change"}}, "notes": ["every interface is clean and at 0 K; the search lets the outer 3 to 4 Å of each crystal mix, which for a reactive metal can take up most or all of the contact, as that may be only 11 Å thick", "the search is short and can miss the lowest arrangement, and the barriers have no image lowering or band bending", "the k-mesh is shifted to leave out the zone's centre, so states at a band's very edge aren't sampled; a negative barrier means that the Fermi level lies in the band, and its size is rough", "VASP supplied the band edges' small steps from the k-mesh to the true extrema, and the spin–orbit shift"], "electron_barrier_eV": 1.19, "hole_barrier_eV": 1.04, "hse06_band_gap_eV": 2.23, "interface_energy_J_per_m2": 1.41, "interface_energy_with_no_reservoir_J_per_m2": 1.71, "values_are": "means over the cells", "cells_without_a_result": 0, "barrier_standard_error_eV": 0.07, "barrier_standard_error_is": "from the 0.14 eV by which such a contact's cells usually scatter", "chemical_potentials_against_the_elements_eV": {"Ga": -0.53, "P": -0.53, "Ni": -0.48, "Si": -0.48}, "cells": [{"contact_face": "(100)", "contact_strains_percent": [-2.1, -4.1], "area_angstrom2": 105.0, "formula": "Ga65Ni74P65Si60", "electron_barrier_eV": 1.15, "hole_barrier_eV": 1.08, "interface_energy_J_per_m2": 1.31, "rough_electron_barriers_at_the_semiconductors_upper_and_lower_faces_from_the_field_in_its_middle_eV": [1.21, 1.09], "k_mesh": [6, 2, 1], "largest_force_eV_per_angstrom": 0.067, "relaxation_settled": true, "thickest_mixed_layer_angstrom": 0.4, "contact_atoms": 134, "contact_atoms_over_3.6_angstrom_from_the_semiconductors": 84, "structure_from_the_learned_potential": {"lattice_angstrom": [[0.0, 5.45, 0.0], [-19.269, 0.0, 0.0], [-7.263, -2.446, 39.543]], "species": ["Ni", "Ni", "Ni", "Ni", "Ni", "Ni", "Ni", "Ni", "Ni", "Ni", "Ni", "Ni", "Si", "Si", "Si", "Si", "Si", "Si", "Si", "Si", "Si", "Si", "Si", "Si", "Ni", "Ni", "Ni", "Ni", "Ni", "Ni", "Ni", "Ni", "Ni", "Ni", "Ni", "Ni", "Ni", "Ga", "Ga", "Ga", "Ga", "P", "Ga", "P", "P", "P", "Ni", "P", "P", "P", "P", "P", "P", "Ga", "Ga", "Ga", "Ga", "Ga", "Ga", "Ga", "Ga", "Ga", "Ga", "P", "P", "P", "P", "P", "Ga", "P", "Ga", "P", "Ga", "P", "Ga", "P", "Ga", "P", "Ga", "P", "Ga", "P", "Ga", "P", "Ga", "P", "Ga", "P", "Ga", "P", "Ga", "P", "Ga", "P", "Ga", "P", "Ga", "P", "Ga", "P", "Ga", "P", "Ga", "P", "Ga", "P", "Ga", "P", "Ga", "P", "Ga", "P", "Ga", "P", "Ga", "P", "Ga", "P", "Ga", "P", "Ga", "P", "Ga", "P", "Ga", "P", "Ga", "P", "Ga", "P", "Ga", "P", "Ga", "P", "Ga", "P", "Ga", "P", "P", "P", "P", "P", "P", "Ga", "Ga", "Ga", "Ga", "Ga", "Ga", "Ga", "Ga", "P", "P", "P", "Ga", "Ga", "P", "P", "P", "P", "Ga", "P", "P", "Ga", "Ga", "P", "Ga", "Ga", "Ni", "Ni", "Ni", "Ni", "Ni", "Ni", "Ni", "Ni", "Ni", "Ni", "Ni", "Ni", "Si", "Si", "Si", "Si", "Si", "Si", "Si", "Si", "Si", "Si", "Si", "Si", "Ni", "Ni", "Ni", "Ni", "Ni", "Ni", "Ni", "Ni", "Ni", "Ni", "Ni", "Ni", "Si", "Si", "Si", "Si", "Si", "Si", "Si", "Si", "Si", "Si", "Si", "Si", "Ni", "Ni", "Ni", "Ni", "Ni", "Ni", "Ni", "Ni", "Ni", "Ni", "Ni", "Ni", "Si", "Si", "Si", "Si", "Si", "Si", "Si", "Si", "Si", "Si", "Si", "Si", "Ni", "Ni", "Ni", "Ni", "Ni", "Ni", "Ni", "Ni", "Ni", "Ni", "Ni", "Ni", "Si", "Si", "Si", "Si", "Si", "Si", "Si", "Si", "Si", "Si", "Si", "Si"], "cartesian_positions_angstrom": [[-0.802, 2.698, -15.885], [-13.655, 2.69, -15.94], [-10.469, 2.7, -15.902], [-16.868, 2.698, -15.909], [-7.2, 2.655, -15.761], [-4.007, 2.645, -15.694], [-15.272, 0.69, -15.845], [-8.827, 0.663, -15.764], [-2.456, 0.645, -15.721], [-18.446, 0.699, -15.796], [-12.086, 0.686, -15.811], [-5.577, 0.628, -15.609], [-8.861, 3.961, -14.937], [-15.238, 3.954, -14.999], [-18.45, 4.008, -14.972], [-12.099, 3.989, -14.96], [-2.348, 3.93, -14.816], [-5.626, 3.906, -14.75], [-0.853, 1.311, -14.144], [-7.274, 1.197, -13.985], [-10.506, 1.302, -14.114], [-13.683, 1.368, -14.088], [-3.956, 1.166, -13.874], [-16.806, 1.342, -14.027], [-10.481, 3.462, -13.386], [-15.195, 5.399, -13.374], [-16.888, 3.566, -13.348], [-18.565, 5.523, -13.3], [-0.618, 3.37, -13.244], [-7.417, 3.314, -13.186], [-8.971, 5.418, -13.206], [-3.939, 3.313, -13.137], [-12.074, 5.458, -13.242], [-13.644, 3.516, -13.224], [-2.224, 5.348, -13.095], [-5.664, 5.337, -13.024], [-15.361, 1.972, -12.187], [-5.699, 2.183, -11.916], [-2.235, 2.138, -11.915], [-9.155, 2.109, -11.934], [-18.05, 2.137, -11.819], [-3.891, 4.924, -11.754], [-12.787, 1.819, -11.746], [-7.448, 4.887, -11.758], [-15.261, 4.024, -11.691], [-11.708, 3.973, -11.663], [-16.905, 5.474, -11.532], [-18.935, 4.341, -11.512], [-9.622, 1.356, -9.706], [-1.969, 1.461, -9.629], [-17.422, 1.288, -9.649], [-5.779, 1.536, -9.595], [-13.442, 1.231, -9.597], [-11.498, 5.298, -9.656], [-15.354, 5.336, -9.643], [-3.901, 5.596, -9.512], [-7.643, 5.557, -9.526], [-0.131, 5.454, -9.473], [-9.621, 2.698, -7.744], [-13.45, 2.685, -7.725], [-17.323, 2.717, -7.731], [-1.947, 2.765, -7.68], [-5.771, 2.821, -7.66], [-3.848, 4.147, -7.68], [-15.392, 4.033, -7.713], [-7.717, 4.106, -7.698], [-11.528, 4.038, -7.688], [-0.006, 4.053, -7.638], [-11.549, -0.008, -5.777], [-13.482, 1.341, -5.788], [-7.712, 0.012, -5.762], [-9.628, 1.361, -5.796], [-3.856, 0.032, -5.744], [-5.786, 1.381, -5.788], [0.004, 0.012, -5.75], [-1.928, 1.369, -5.782], [-15.408, -0.019, -5.784], [-17.332, 1.352, -5.8], [-9.634, 2.725, -3.854], [-11.561, 4.088, -3.854], [-5.781, 2.725, -3.854], [-7.708, 4.088, -3.854], [-1.927, 2.725, -3.854], [-3.854, 4.088, -3.854], [-17.342, 2.725, -3.854], [0.0, 4.088, -3.854], [-13.488, 2.725, -3.854], [-15.415, 4.088, -3.854], [-7.708, 0.0, -1.927], [-9.634, 1.362, -1.927], [-3.854, 0.0, -1.927], [-5.781, 1.362, -1.927], [-19.269, 0.0, -1.927], [-1.927, 1.362, -1.927], [-15.415, 0.0, -1.927], [-17.342, 1.362, -1.927], [-11.561, 0.0, -1.927], [-13.488, 1.362, -1.927], [-5.781, 2.725, 0.0], [-7.708, 4.088, 0.0], [-1.927, 2.725, 0.0], [-3.854, 4.088, 0.0], [-17.342, 2.725, 0.0], [0.0, 4.088, 0.0], [-13.488, 2.725, 0.0], [-15.415, 4.088, 0.0], [-9.634, 2.725, 0.0], [-11.561, 4.088, 0.0], [-3.854, 0.0, 1.927], [-5.781, 1.362, 1.927], [-19.269, 0.0, 1.927], [-1.927, 1.362, 1.927], [-15.415, 0.0, 1.927], [-17.342, 1.362, 1.927], [-11.561, 0.0, 1.927], [-13.488, 1.362, 1.927], [-7.708, 0.0, 1.927], [-9.634, 1.362, 1.927], [-1.927, 2.725, 3.854], [-3.854, 4.088, 3.854], [-17.342, 2.725, 3.854], [0.0, 4.088, 3.854], [-13.488, 2.725, 3.854], [-15.415, 4.088, 3.854], [-9.634, 2.725, 3.854], [-11.561, 4.088, 3.854], [-5.781, 2.725, 3.854], [-7.708, 4.088, 3.854], [-0.006, 0.005, 5.782], [-1.924, 1.378, 5.806], [-15.428, 0.011, 5.767], [-17.357, 1.376, 5.804], [-11.571, -0.016, 5.781], [-13.496, 1.349, 5.768], [-7.704, -0.015, 5.78], [-9.638, 1.326, 5.752], [-3.85, 0.012, 5.768], [-5.78, 1.352, 5.772], [-3.871, 4.098, 7.691], [-15.416, 4.089, 7.685], [-7.721, 4.029, 7.685], [-11.562, 4.029, 7.687], [-19.279, 4.119, 7.746], [-1.955, 2.772, 7.726], [-17.335, 2.767, 7.723], [-9.642, 2.68, 7.659], [-13.492, 2.71, 7.682], [-5.791, 2.711, 7.691], [-0.017, 5.635, 9.543], [-3.852, 5.449, 9.61], [-15.437, 5.43, 9.609], [-9.645, 1.195, 9.506], [-13.455, 1.252, 9.541], [-5.834, 1.272, 9.563], [-7.72, 5.293, 9.665], [-11.564, 5.285, 9.675], [-1.98, 1.49, 9.701], [-17.313, 1.474, 9.691], [-4.254, 4.226, 11.616], [-15.058, 4.184, 11.604], [-9.598, 2.206, 11.524], [-7.883, 3.999, 11.664], [-11.438, 3.968, 11.659], [-13.77, 2.135, 11.631], [-5.512, 2.162, 11.663], [-0.03, 5.121, 11.808], [-17.575, 2.371, 11.931], [-1.739, 2.388, 11.957], [-1.65, 5.648, 13.188], [-17.682, 5.658, 13.183], [-4.745, 5.724, 13.171], [-14.601, 0.268, 13.139], [-11.34, 5.69, 13.113], [-8.043, 5.703, 13.119], [-13.037, 3.783, 13.162], [-9.69, 3.829, 13.168], [-0.008, 3.577, 13.243], [-6.32, 3.791, 13.189], [-3.216, 3.674, 13.399], [-16.15, 3.685, 13.374], [-6.428, 1.567, 13.967], [-12.941, 1.566, 13.96], [-0.029, 1.481, 14.072], [-9.694, 1.545, 13.932], [-16.129, 1.545, 14.083], [-3.198, 1.531, 14.113], [-11.335, 4.238, 14.773], [-8.052, 4.243, 14.778], [-1.61, 4.225, 14.926], [-17.71, 4.241, 14.93], [-14.515, 4.276, 14.897], [-4.849, 4.269, 14.926], [-11.302, 0.962, 15.638], [-8.093, 0.964, 15.643], [-14.478, 0.96, 15.729], [-4.887, 0.963, 15.737], [-17.7, 0.933, 15.791], [-1.603, 0.928, 15.79], [-9.695, 2.982, 15.71], [-0.017, 2.937, 15.849], [-12.902, 2.969, 15.772], [-6.487, 2.973, 15.78], [-3.239, 2.969, 15.878], [-16.094, 2.962, 15.872], [-12.863, 5.13, 16.709], [-16.065, 5.137, 16.776], [-0.01, 5.098, 16.786], [-3.262, 5.16, 16.762], [-6.528, 5.143, 16.714], [-9.701, 5.134, 16.657], [-11.279, 2.371, 17.412], [-14.456, 2.378, 17.488], [-17.668, 2.38, 17.528], [-1.625, 2.398, 17.512], [-4.909, 2.409, 17.474], [-8.127, 2.377, 17.415], [-11.268, 5.692, 18.377], [-14.439, 5.687, 18.419], [-17.651, 5.686, 18.441], [-1.633, 5.694, 18.403], [-4.918, 5.702, 18.374], [-8.151, 5.694, 18.378], [-12.846, 3.674, 18.442], [-16.042, 3.664, 18.494], [-0.005, 3.659, 18.505], [-3.276, 3.667, 18.454], [-6.549, 3.675, 18.434], [-9.71, 3.678, 18.41], [-12.847, 1.542, 19.377], [-16.028, 1.515, 19.419], [-0.009, 1.504, 19.39], [-3.282, 1.507, 19.341], [-6.542, 1.524, 19.349], [-9.716, 1.557, 19.376], [-11.29, 4.269, 20.14], [-14.42, 4.253, 20.163], [-17.643, 4.227, 20.163], [-1.654, 4.234, 20.111], [-4.914, 4.242, 20.086], [-8.148, 4.253, 20.129], [-11.311, 0.94, 21.083], [-14.397, 0.937, 21.102], [-17.656, 0.941, 21.053], [-1.658, 0.942, 20.995], [-4.903, 0.95, 20.989], [-8.132, 0.948, 21.053], [-12.843, 2.953, 21.155], [-16.016, 2.964, 21.144], [-0.031, 2.97, 21.093], [-3.287, 2.97, 21.053], [-6.522, 2.971, 21.076], [-9.735, 2.959, 21.145], [-12.844, 5.061, 22.145], [-16.038, 5.124, 22.06], [-0.037, 5.121, 21.978], [-3.285, 5.123, 21.962], [-6.492, 5.117, 21.99], [-9.727, 5.102, 22.079], [-11.298, 2.324, 22.874], [-14.429, 2.384, 22.855], [-17.702, 2.434, 22.75], [-1.67, 2.415, 22.702], [-4.872, 2.416, 22.709], [-8.096, 2.429, 22.781]]}, "structure_relaxed_in_r2scan": {"lattice_angstrom": [[0.0, 5.45, 0.0], [-19.269, 0.0, 0.0], [-7.252, -2.459, 39.553]], "species": ["Ni", "Ni", "Ni", "Ni", "Ni", "Ni", "Ni", "Ni", "Ni", "Ni", "Ni", "Ni", "Si", "Si", "Si", "Si", "Si", "Si", "Si", "Si", "Si", "Si", "Si", "Si", "Ni", "Ni", "Ni", "Ni", "Ni", "Ni", "Ni", "Ni", "Ni", "Ni", "Ni", "Ni", "Ni", "Ga", "Ga", "Ga", "Ga", "P", "Ga", "P", "P", "P", "Ni", "P", "P", "P", "P", "P", "P", "Ga", "Ga", "Ga", "Ga", "Ga", "Ga", "Ga", "Ga", "Ga", "Ga", "P", "P", "P", "P", "P", "Ga", "P", "Ga", "P", "Ga", "P", "Ga", "P", "Ga", "P", "Ga", "P", "Ga", "P", "Ga", "P", "Ga", "P", "Ga", "P", "Ga", "P", "Ga", "P", "Ga", "P", "Ga", "P", "Ga", "P", "Ga", "P", "Ga", "P", "Ga", "P", "Ga", "P", "Ga", "P", "Ga", "P", "Ga", "P", "Ga", "P", "Ga", "P", "Ga", "P", "Ga", "P", "Ga", "P", "Ga", "P", "Ga", "P", "Ga", "P", "Ga", "P", "Ga", "P", "Ga", "P", "Ga", "P", "Ga", "P", "P", "P", "P", "P", "P", "Ga", "Ga", "Ga", "Ga", "Ga", "Ga", "Ga", "Ga", "P", "P", "P", "Ga", "Ga", "P", "P", "P", "P", "Ga", "P", "P", "Ga", "Ga", "P", "Ga", "Ga", "Ni", "Ni", "Ni", "Ni", "Ni", "Ni", "Ni", "Ni", "Ni", "Ni", "Ni", "Ni", "Si", "Si", "Si", "Si", "Si", "Si", "Si", "Si", "Si", "Si", "Si", "Si", "Ni", "Ni", "Ni", "Ni", "Ni", "Ni", "Ni", "Ni", "Ni", "Ni", "Ni", "Ni", "Si", "Si", "Si", "Si", "Si", "Si", "Si", "Si", "Si", "Si", "Si", "Si", "Ni", "Ni", "Ni", "Ni", "Ni", "Ni", "Ni", "Ni", "Ni", "Ni", "Ni", "Ni", "Si", "Si", "Si", "Si", "Si", "Si", "Si", "Si", "Si", "Si", "Si", "Si", "Ni", "Ni", "Ni", "Ni", "Ni", "Ni", "Ni", "Ni", "Ni", "Ni", "Ni", "Ni", "Si", "Si", "Si", "Si", "Si", "Si", "Si", "Si", "Si", "Si", "Si", "Si"], "cartesian_positions_angstrom": [[-0.812, 2.705, -15.913], [-13.684, 2.698, -15.951], [-10.473, 2.704, -15.898], [-16.872, 2.718, -15.932], [-7.201, 2.657, -15.761], [-4.014, 2.652, -15.702], [-15.297, 0.698, -15.865], [-8.828, 0.672, -15.748], [-2.478, 0.651, -15.722], [-18.449, 0.718, -15.809], [-12.098, 0.7, -15.812], [-5.578, 0.638, -15.616], [-8.866, 3.971, -14.928], [-15.246, 3.984, -14.999], [-18.466, 4.035, -14.985], [-12.117, 4.009, -14.967], [-2.346, 3.939, -14.826], [-5.625, 3.921, -14.762], [-0.85, 1.315, -14.174], [-7.256, 1.198, -13.978], [-10.513, 1.3, -14.11], [-13.714, 1.388, -14.084], [-3.976, 1.164, -13.88], [-16.844, 1.365, -14.02], [-10.504, 3.459, -13.384], [-15.23, 5.435, -13.393], [-16.904, 3.578, -13.401], [-18.574, 5.539, -13.308], [-0.615, 3.361, -13.244], [-7.39, 3.318, -13.218], [-8.941, 5.425, -13.209], [-3.935, 3.308, -13.167], [-12.097, 5.478, -13.262], [-13.668, 3.539, -13.254], [-2.244, 5.359, -13.118], [-5.661, 5.314, -13.016], [-15.397, 2.017, -12.23], [-5.685, 2.155, -11.947], [-2.235, 2.125, -11.95], [-9.144, 2.116, -11.968], [-17.975, 2.207, -11.765], [-3.878, 4.879, -11.75], [-12.803, 1.847, -11.774], [-7.464, 4.831, -11.743], [-15.268, 4.051, -11.718], [-11.708, 4.021, -11.668], [-16.927, 5.526, -11.537], [-18.955, 4.366, -11.512], [-9.607, 1.365, -9.716], [-1.993, 1.465, -9.643], [-17.455, 1.26, -9.616], [-5.782, 1.524, -9.614], [-13.416, 1.217, -9.605], [-11.478, 5.294, -9.647], [-15.347, 5.339, -9.674], [-3.908, 5.58, -9.5], [-7.648, 5.549, -9.509], [-0.158, 5.446, -9.465], [-9.617, 2.692, -7.749], [-13.454, 2.684, -7.744], [-17.321, 2.71, -7.739], [-1.956, 2.756, -7.684], [-5.776, 2.806, -7.675], [-3.856, 4.137, -7.669], [-15.394, 4.041, -7.725], [-7.715, 4.101, -7.685], [-11.526, 4.033, -7.68], [-0.014, 4.041, -7.633], [-11.552, -0.009, -5.784], [-13.483, 1.35, -5.79], [-7.714, 0.011, -5.765], [-9.63, 1.362, -5.791], [-3.859, 0.029, -5.749], [-5.786, 1.381, -5.787], [0.005, 0.01, -5.759], [-1.93, 1.366, -5.778], [-15.406, -0.018, -5.797], [-17.33, 1.356, -5.794], [-9.634, 2.725, -3.854], [-11.561, 4.088, -3.854], [-5.781, 2.725, -3.854], [-7.708, 4.088, -3.854], [-1.927, 2.725, -3.854], [-3.854, 4.088, -3.854], [-17.342, 2.725, -3.854], [0.0, 4.088, -3.854], [-13.488, 2.725, -3.854], [-15.415, 4.088, -3.854], [-7.708, 0.0, -1.927], [-9.634, 1.362, -1.927], [-3.854, 0.0, -1.927], [-5.781, 1.362, -1.927], [-19.269, 0.0, -1.927], [-1.927, 1.362, -1.927], [-15.415, 0.0, -1.927], [-17.342, 1.362, -1.927], [-11.561, 0.0, -1.927], [-13.488, 1.362, -1.927], [-5.781, 2.725, 0.0], [-7.708, 4.088, 0.0], [-1.927, 2.725, 0.0], [-3.854, 4.088, 0.0], [-17.342, 2.725, 0.0], [0.0, 4.088, 0.0], [-13.488, 2.725, 0.0], [-15.415, 4.088, 0.0], [-9.634, 2.725, 0.0], [-11.561, 4.088, 0.0], [-3.854, 0.0, 1.927], [-5.781, 1.362, 1.927], [-19.269, 0.0, 1.927], [-1.927, 1.362, 1.927], [-15.415, 0.0, 1.927], [-17.342, 1.362, 1.927], [-11.561, 0.0, 1.927], [-13.488, 1.362, 1.927], [-7.708, 0.0, 1.927], [-9.634, 1.362, 1.927], [-1.927, 2.725, 3.854], [-3.854, 4.088, 3.854], [-17.342, 2.725, 3.854], [0.0, 4.088, 3.854], [-13.488, 2.725, 3.854], [-15.415, 4.088, 3.854], [-9.634, 2.725, 3.854], [-11.561, 4.088, 3.854], [-5.781, 2.725, 3.854], [-7.708, 4.088, 3.854], [-0.006, 0.01, 5.781], [-1.927, 1.382, 5.803], [-15.425, 0.014, 5.769], [-17.353, 1.38, 5.801], [-11.569, -0.015, 5.788], [-13.492, 1.355, 5.768], [-7.706, -0.014, 5.787], [-9.638, 1.334, 5.756], [-3.854, 0.015, 5.77], [-5.784, 1.359, 5.774], [-3.87, 4.104, 7.686], [-15.416, 4.093, 7.676], [-7.721, 4.037, 7.692], [-11.561, 4.036, 7.694], [-19.278, 4.125, 7.729], [-1.952, 2.775, 7.73], [-17.338, 2.769, 7.728], [-9.641, 2.68, 7.676], [-13.492, 2.712, 7.694], [-5.79, 2.716, 7.703], [-0.018, 5.641, 9.521], [-3.846, 5.462, 9.603], [-15.447, 5.443, 9.595], [-9.647, 1.197, 9.516], [-13.463, 1.268, 9.551], [-5.826, 1.29, 9.576], [-7.712, 5.307, 9.676], [-11.574, 5.296, 9.686], [-1.972, 1.504, 9.709], [-17.322, 1.488, 9.701], [-4.25, 4.265, 11.607], [-15.067, 4.224, 11.586], [-9.593, 2.249, 11.525], [-7.876, 4.012, 11.674], [-11.44, 3.976, 11.673], [-13.839, 2.145, 11.656], [-5.448, 2.163, 11.696], [-0.034, 5.083, 11.79], [-17.593, 2.352, 11.958], [-1.724, 2.36, 11.985], [-1.614, 5.655, 13.208], [-17.716, 5.664, 13.191], [-4.759, 5.725, 13.186], [-14.581, 0.267, 13.145], [-11.336, 5.701, 13.112], [-8.047, 5.715, 13.116], [-13.015, 3.768, 13.19], [-9.69, 3.824, 13.22], [-0.014, 3.583, 13.266], [-6.334, 3.78, 13.215], [-3.219, 3.674, 13.38], [-16.14, 3.686, 13.352], [-6.441, 1.567, 13.968], [-12.93, 1.567, 13.956], [-0.025, 1.493, 14.074], [-9.694, 1.548, 13.926], [-16.127, 1.54, 14.054], [-3.198, 1.527, 14.096], [-11.335, 4.256, 14.778], [-8.05, 4.261, 14.779], [-1.604, 4.226, 14.922], [-17.704, 4.245, 14.916], [-14.512, 4.281, 14.89], [-4.85, 4.271, 14.922], [-11.285, 0.96, 15.638], [-8.113, 0.962, 15.648], [-14.486, 0.959, 15.715], [-4.887, 0.958, 15.737], [-17.683, 0.936, 15.784], [-1.602, 0.931, 15.789], [-9.693, 2.981, 15.722], [-0.005, 2.937, 15.857], [-12.898, 2.963, 15.778], [-6.493, 2.969, 15.792], [-3.234, 2.963, 15.868], [-16.095, 2.956, 15.86], [-12.861, 5.127, 16.707], [-16.058, 5.126, 16.779], [-0.0, 5.106, 16.796], [-3.258, 5.151, 16.759], [-6.536, 5.142, 16.712], [-9.706, 5.127, 16.682], [-11.287, 2.373, 17.411], [-14.453, 2.379, 17.473], [-17.664, 2.382, 17.526], [-1.622, 2.4, 17.51], [-4.902, 2.411, 17.466], [-8.13, 2.383, 17.418], [-11.294, 5.698, 18.392], [-14.428, 5.691, 18.425], [-17.64, 5.686, 18.446], [-1.638, 5.693, 18.406], [-4.916, 5.702, 18.369], [-8.139, 5.7, 18.385], [-12.852, 3.677, 18.465], [-16.03, 3.663, 18.508], [-0.002, 3.661, 18.517], [-3.274, 3.668, 18.462], [-6.541, 3.675, 18.442], [-9.721, 3.681, 18.438], [-12.857, 1.552, 19.382], [-16.024, 1.517, 19.412], [-0.004, 1.502, 19.382], [-3.28, 1.509, 19.34], [-6.532, 1.529, 19.342], [-9.719, 1.552, 19.363], [-11.291, 4.264, 20.152], [-14.43, 4.256, 20.173], [-17.642, 4.231, 20.166], [-1.642, 4.234, 20.116], [-4.912, 4.24, 20.087], [-8.142, 4.256, 20.125], [-11.297, 0.938, 21.057], [-14.418, 0.934, 21.089], [-17.65, 0.942, 21.049], [-1.646, 0.946, 20.981], [-4.905, 0.951, 20.973], [-8.135, 0.946, 21.029], [-12.853, 2.957, 21.155], [-16.026, 2.966, 21.144], [-0.017, 2.969, 21.095], [-3.28, 2.974, 21.057], [-6.529, 2.973, 21.072], [-9.72, 2.963, 21.139], [-12.843, 5.07, 22.148], [-16.041, 5.119, 22.081], [-0.033, 5.123, 21.994], [-3.279, 5.131, 21.954], [-6.487, 5.12, 21.987], [-9.724, 5.1, 22.082], [-11.301, 2.317, 22.85], [-14.43, 2.378, 22.851], [-17.697, 2.426, 22.766], [-1.668, 2.415, 22.698], [-4.876, 2.412, 22.696], [-8.098, 2.425, 22.775]]}}, {"contact_face": "(100)", "contact_strains_percent": [-0.1, -6.0], "area_angstrom2": 105.0, "formula": "Ga70Ni84P70Si72", "electron_barrier_eV": 1.17, "hole_barrier_eV": 1.06, "interface_energy_J_per_m2": 1.39, "k_mesh": [4, 2, 1], "largest_force_eV_per_angstrom": 0.081, "relaxation_settled": true, "thickest_mixed_layer_angstrom": 0.4, "contact_atoms": 156, "contact_atoms_over_3.6_angstrom_from_the_semiconductors": 108, "structure_from_the_learned_potential": {"lattice_angstrom": [[-7.707, 5.45, 0.0], [-3.854, -10.9, 0.0], [-2.854, 3.785, 44.189]], "species": ["Ni", "Ni", "Ni", "Ni", "Ni", "Ni", "Ni", "Ni", "Ni", "Ni", "Ni", "Ni", "Si", "Si", "Si", "Si", "Si", "Si", "Si", "Si", "Si", "Si", "Si", "Si", "Ni", "Ni", "Ni", "Ni", "Ni", "Ni", "Ni", "Ni", "Ni", "Ni", "Ni", "Ga", "P", "P", "Ni", "Ni", "Ga", "Ga", "P", "Ga", "P", "P", "Ga", "P", "P", "Ga", "P", "Ga", "Ga", "P", "Ga", "Ga", "P", "Ga", "Ga", "Ga", "Ga", "Ga", "P", "P", "P", "P", "P", "Ga", "P", "Ga", "P", "Ga", "P", "Ga", "P", "Ga", "P", "Ga", "P", "Ga", "P", "Ga", "P", "Ga", "P", "Ga", "P", "Ga", "P", "Ga", "P", "Ga", "P", "Ga", "P", "Ga", "P", "Ga", "P", "Ga", "P", "Ga", "P", "Ga", "P", "Ga", "P", "Ga", "P", "Ga", "P", "Ga", "P", "Ga", "P", "Ga", "P", "Ga", "P", "Ga", "P", "Ga", "P", "Ga", "P", "Ga", "P", "Ga", "P", "Ga", "P", "Ga", "P", "Ga", "P", "Ga", "P", "P", "P", "P", "P", "P", "Ga", "Ga", "Ga", "Ga", "Ga", "Ga", "Ga", "Ga", "P", "Ga", "P", "P", "P", "Ga", "P", "P", "P", "Ga", "P", "Ga", "Ga", "P", "Ga", "Ga", "P", "Ga", "P", "Ga", "Ga", "P", "P", "Ga", "P", "P", "Ga", "Ni", "Ni", "Ni", "Ni", "Ni", "Ni", "Ni", "Ni", "Ni", "Ni", "Ni", "Si", "Si", "Si", "Si", "Si", "Si", "Si", "Si", "Si", "Si", "Si", "Si", "Ni", "Ni", "Ni", "Ni", "Ni", "Ni", "Ni", "Ni", "Ni", "Ni", "Ni", "Ni", "Si", "Si", "Si", "Si", "Si", "Si", "Si", "Si", "Si", "Si", "Si", "Si", "Ni", "Ni", "Ni", "Ni", "Ni", "Ni", "Ni", "Ni", "Ni", "Ni", "Ni", "Ni", "Si", "Si", "Si", "Si", "Si", "Si", "Si", "Si", "Si", "Si", "Si", "Si", "Ni", "Ni", "Ni", "Ni", "Ni", "Ni", "Ni", "Ni", "Ni", "Ni", "Ni", "Ni", "Si", "Si", "Si", "Si", "Si", "Si", "Si", "Si", "Si", "Si", "Si", "Si", "Ni", "Ni", "Ni", "Ni", "Ni", "Ni", "Ni", "Ni", "Ni", "Ni", "Ni", "Ni", "Si", "Si", "Si", "Si", "Si", "Si", "Si", "Si", "Si", "Si", "Si", "Si"], "cartesian_positions_angstrom": [[-9.0, 0.524, -15.882], [-7.143, -7.642, -15.888], [-6.388, -1.28, -15.892], [-9.672, -5.749, -15.852], [-5.767, 2.543, -15.866], [-4.417, -9.557, -15.761], [-3.858, -3.04, -15.77], [-3.884, -5.678, -15.785], [-6.282, -3.933, -15.791], [-8.862, -2.043, -15.796], [-3.105, 0.689, -15.742], [-0.496, -1.215, -15.705], [-5.081, -7.603, -14.916], [-6.886, 0.746, -14.945], [-4.41, -1.012, -14.873], [-7.645, -5.656, -14.876], [-10.082, -3.745, -14.845], [-1.772, -2.988, -14.796], [-9.943, -0.644, -14.191], [-4.283, 2.195, -14.132], [-7.082, -2.495, -14.118], [-6.423, 3.903, -14.039], [-4.68, -4.209, -13.969], [-1.519, 0.139, -13.958], [-4.306, -6.296, -13.344], [-8.438, 0.885, -13.313], [-6.646, -7.12, -13.281], [-3.408, -2.37, -13.24], [-9.075, -2.526, -13.244], [-3.663, 0.26, -13.214], [-6.831, -4.532, -13.172], [-8.454, 3.552, -13.128], [-3.992, -8.99, -13.116], [-6.089, -0.527, -13.177], [-9.406, -5.081, -13.064], [-6.68, 1.962, -12.295], [-7.502, 5.317, -12.126], [-7.906, -0.885, -11.943], [-4.508, 2.567, -11.907], [-2.342, -5.966, -11.913], [-6.074, -9.048, -11.846], [-5.555, -3.095, -11.776], [-7.927, -6.136, -11.821], [-2.017, -3.386, -11.691], [-4.34, -1.097, -11.666], [-4.211, -7.077, -11.349], [-10.014, -3.069, -11.264], [-5.679, 1.558, -9.888], [-5.72, -4.046, -9.611], [-7.608, 0.032, -9.698], [-1.99, 1.232, -9.591], [-7.704, 5.465, -9.662], [-7.638, -5.409, -9.619], [-1.924, -4.169, -9.531], [-3.945, -0.053, -9.575], [-3.876, -5.518, -9.552], [-9.605, -4.143, -9.334], [-5.762, 2.736, -7.813], [-5.794, -8.218, -7.714], [-5.776, -2.729, -7.667], [-1.949, -2.711, -7.669], [-9.607, -2.648, -7.575], [-7.711, 4.047, -7.776], [-7.658, -1.322, -7.743], [-7.679, -6.822, -7.74], [-3.886, -1.378, -7.658], [-3.874, -6.85, -7.639], [-3.863, 0.016, -5.759], [-5.793, -4.099, -5.768], [-7.702, -5.472, -5.786], [-5.772, 1.396, -5.833], [0.007, -0.019, -5.809], [-1.927, -4.099, -5.771], [-3.865, -5.443, -5.754], [-5.776, -9.558, -5.78], [-7.682, 0.018, -5.782], [-9.62, -4.103, -5.741], [-5.781, -8.175, -3.854], [-3.854, -1.362, -3.854], [-5.781, -2.725, -3.854], [-7.708, -6.812, -3.854], [-9.634, -2.725, -3.854], [-7.708, 4.088, -3.854], [-1.927, -2.725, -3.854], [-3.854, -6.812, -3.854], [-5.781, 2.725, -3.854], [-7.708, -1.362, -3.854], [-3.854, -5.45, -1.927], [-5.781, -9.538, -1.927], [-3.854, 0.0, -1.927], [-5.781, -4.088, -1.927], [-7.708, 0.0, -1.927], [-9.634, -4.088, -1.927], [-3.854, -10.9, -1.927], [-1.927, -4.088, -1.927], [-7.708, -5.45, -1.927], [-5.781, 1.362, -1.927], [-1.927, -2.725, 0.0], [-3.854, -6.812, 0.0], [-5.781, -8.175, 0.0], [-3.854, -1.362, 0.0], [-5.781, 2.725, 0.0], [-7.708, -1.362, 0.0], [-9.634, -2.725, 0.0], [-7.708, 4.088, 0.0], [-5.781, -2.725, 0.0], [-7.708, -6.812, 0.0], [-3.854, -10.9, 1.927], [-1.927, -4.088, 1.927], [-3.854, -5.45, 1.927], [-5.781, -9.538, 1.927], [-7.708, -5.45, 1.927], [-5.781, 1.362, 1.927], [-7.708, 0.0, 1.927], [-9.634, -4.088, 1.927], [-3.854, 0.0, 1.927], [-5.781, -4.088, 1.927], [-9.634, -2.725, 3.854], [-7.708, 4.088, 3.854], [-1.927, -2.725, 3.854], [-3.854, -6.812, 3.854], [-5.781, -2.725, 3.854], [-7.708, -6.812, 3.854], [-5.781, 2.725, 3.854], [-7.708, -1.362, 3.854], [-5.781, -8.175, 3.854], [-3.854, -1.362, 3.854], [-7.723, 0.005, 5.783], [-9.633, -4.102, 5.753], [-3.853, -10.91, 5.777], [-1.942, -4.083, 5.796], [-3.85, -0.007, 5.801], [-5.786, -4.068, 5.789], [-7.7, -5.449, 5.759], [-5.784, 1.35, 5.784], [-3.87, -5.439, 5.754], [-5.778, -9.55, 5.801], [-3.879, -6.835, 7.646], [-7.702, -6.845, 7.656], [-7.707, 4.062, 7.695], [-7.735, -1.345, 7.723], [-3.844, -1.344, 7.771], [-9.646, -2.73, 7.654], [-5.789, -2.669, 7.696], [-1.933, -2.722, 7.733], [-5.778, 2.695, 7.719], [-5.793, -8.215, 7.754], [-3.879, -5.383, 9.473], [-7.678, -5.418, 9.5], [-7.74, 5.4, 9.626], [-9.646, -4.142, 9.524], [-7.742, 0.003, 9.675], [-5.785, -4.03, 9.609], [-5.774, 1.3, 9.655], [-1.96, -4.087, 9.675], [-3.837, -0.041, 9.769], [-1.928, 1.341, 9.752], [-3.836, -6.821, 11.292], [-7.67, -6.808, 11.366], [-9.632, -2.748, 11.384], [-7.811, 3.942, 11.483], [-5.777, 2.768, 11.461], [-5.832, -2.69, 11.555], [-7.744, -1.334, 11.615], [-5.75, -8.136, 11.672], [-2.046, -2.849, 11.699], [-3.889, -1.359, 11.79], [-7.943, -5.402, 13.165], [-9.88, -4.139, 13.216], [-3.567, -5.968, 13.359], [-7.624, 5.039, 13.53], [-6.062, -3.787, 13.64], [-5.421, 2.484, 13.747], [-7.583, -0.668, 13.957], [-2.339, -3.885, 13.971], [-5.645, -8.642, 14.057], [-3.527, -0.556, 14.102], [-3.741, 1.783, 15.0], [-4.369, -4.338, 14.992], [-1.386, -2.16, 15.022], [-1.511, 0.351, 15.12], [-9.701, -0.42, 15.106], [-6.191, 1.055, 15.13], [-9.559, -3.164, 15.132], [-4.497, -7.0, 15.163], [-6.82, -5.163, 15.195], [-6.422, 3.728, 15.218], [-6.931, -2.59, 15.246], [-9.008, -5.295, 15.825], [-8.297, 1.283, 15.866], [-5.564, -0.912, 15.949], [-3.421, -2.412, 15.938], [-6.566, -7.206, 15.956], [-3.868, -8.97, 15.955], [-8.094, 4.37, 16.686], [-8.641, -1.927, 16.702], [-5.379, 2.378, 16.773], [-3.6, -5.734, 16.77], [-2.984, 0.573, 16.836], [-6.016, -3.938, 16.859], [-1.625, -2.86, 17.622], [-6.687, 0.66, 17.638], [-7.363, -5.66, 17.676], [-9.891, -3.822, 17.634], [-4.799, -7.495, 17.695], [-5.99, 4.432, 17.664], [-9.235, 0.029, 17.665], [-3.998, -3.742, 17.763], [-4.123, -1.161, 17.802], [-6.592, -1.926, 17.763], [-4.741, -10.048, 17.754], [-3.396, 2.603, 17.805], [-7.88, -3.652, 18.655], [-4.683, 0.841, 18.725], [-5.3, -5.516, 18.712], [-2.061, -0.938, 18.711], [-2.71, -7.279, 18.624], [-7.267, 2.681, 18.595], [-7.584, -0.468, 19.361], [-8.218, -6.826, 19.396], [-4.996, -2.363, 19.484], [-5.611, -8.681, 19.458], [-2.372, -4.096, 19.411], [-10.744, -5.022, 19.347], [-9.534, -3.25, 20.32], [-6.35, 1.3, 20.321], [-6.958, -5.062, 20.341], [-3.73, -0.566, 20.377], [-4.339, -6.937, 20.352], [-1.134, -2.376, 20.358], [-7.075, -2.447, 20.401], [-3.837, 2.084, 20.415], [-4.417, -4.336, 20.432], [-1.202, 0.22, 20.432], [-9.603, -0.66, 20.395], [-6.416, 3.892, 20.354], [-9.02, -5.252, 21.312], [-5.813, -0.695, 21.32], [-6.421, -7.06, 21.316], [-3.185, -2.554, 21.355], [-3.842, -8.92, 21.361], [-8.37, 1.077, 21.346], [-8.702, -2.095, 22.084], [-5.494, 2.468, 22.056], [-6.1, -3.872, 22.06], [-2.887, 0.65, 22.076], [-3.521, -5.738, 22.099], [-8.014, 4.26, 22.104], [-9.906, -3.869, 23.031], [-6.722, 0.702, 23.008], [-7.351, -5.642, 22.984], [-4.152, -1.111, 22.998], [-4.795, -7.47, 23.007], [-1.545, -2.948, 23.038], [-6.647, -1.89, 23.06], [-3.438, 2.65, 23.041], [-4.046, -3.73, 23.075], [-0.842, 0.803, 23.09], [-9.188, -0.111, 23.095], [-5.965, 4.448, 23.069], [-7.85, -3.67, 24.003], [-4.675, 0.887, 23.973], [-5.308, -5.463, 23.985], [-2.104, -0.957, 24.012], [-2.747, -7.327, 24.013], [-7.196, 2.686, 24.018], [-7.531, -0.496, 24.762], [-8.168, -6.824, 24.736], [-4.997, -2.297, 24.733], [-5.655, -8.648, 24.728], [-2.408, -4.129, 24.764], [-10.756, -5.074, 24.765], [-9.51, -3.317, 25.655], [-6.277, 1.264, 25.709], [-6.919, -5.099, 25.689], [-3.79, -0.527, 25.656], [-4.417, -6.864, 25.662], [-1.132, -2.377, 25.677], [-7.029, -2.502, 25.756], [-3.85, 2.077, 25.715], [-4.471, -4.274, 25.739], [-1.273, 0.262, 25.719], [-9.597, -0.682, 25.727], [-6.334, 3.846, 25.757], [-8.948, -5.288, 26.713], [-5.825, -0.721, 26.712], [-6.457, -7.113, 26.678], [-3.204, -2.518, 26.644], [-3.88, -8.848, 26.61], [-8.325, 1.068, 26.672], [-8.734, -2.137, 27.388], [-5.408, 2.458, 27.471], [-6.105, -3.9, 27.449], [-2.955, 0.643, 27.378], [-3.504, -5.703, 27.397], [-7.994, 4.325, 27.374]]}, "structure_relaxed_in_r2scan": {"lattice_angstrom": [[-7.707, 5.45, 0.0], [-3.854, -10.9, 0.0], [-2.85, 3.812, 44.19]], "species": ["Ni", "Ni", "Ni", "Ni", "Ni", "Ni", "Ni", "Ni", "Ni", "Ni", "Ni", "Ni", "Si", "Si", "Si", "Si", "Si", "Si", "Si", "Si", "Si", "Si", "Si", "Si", "Ni", "Ni", "Ni", "Ni", "Ni", "Ni", "Ni", "Ni", "Ni", "Ni", "Ni", "Ga", "P", "P", "Ni", "Ni", "Ga", "Ga", "P", "Ga", "P", "P", "Ga", "P", "P", "Ga", "P", "Ga", "Ga", "P", "Ga", "Ga", "P", "Ga", "Ga", "Ga", "Ga", "Ga", "P", "P", "P", "P", "P", "Ga", "P", "Ga", "P", "Ga", "P", "Ga", "P", "Ga", "P", "Ga", "P", "Ga", "P", "Ga", "P", "Ga", "P", "Ga", "P", "Ga", "P", "Ga", "P", "Ga", "P", "Ga", "P", "Ga", "P", "Ga", "P", "Ga", "P", "Ga", "P", "Ga", "P", "Ga", "P", "Ga", "P", "Ga", "P", "Ga", "P", "Ga", "P", "Ga", "P", "Ga", "P", "Ga", "P", "Ga", "P", "Ga", "P", "Ga", "P", "Ga", "P", "Ga", "P", "Ga", "P", "Ga", "P", "Ga", "P", "P", "P", "P", "P", "P", "Ga", "Ga", "Ga", "Ga", "Ga", "Ga", "Ga", "Ga", "P", "Ga", "P", "P", "P", "Ga", "P", "P", "P", "Ga", "P", "Ga", "Ga", "P", "Ga", "Ga", "P", "Ga", "P", "Ga", "Ga", "P", "P", "Ga", "P", "P", "Ga", "Ni", "Ni", "Ni", "Ni", "Ni", "Ni", "Ni", "Ni", "Ni", "Ni", "Ni", "Si", "Si", "Si", "Si", "Si", "Si", "Si", "Si", "Si", "Si", "Si", "Si", "Ni", "Ni", "Ni", "Ni", "Ni", "Ni", "Ni", "Ni", "Ni", "Ni", "Ni", "Ni", "Si", "Si", "Si", "Si", "Si", "Si", "Si", "Si", "Si", "Si", "Si", "Si", "Ni", "Ni", "Ni", "Ni", "Ni", "Ni", "Ni", "Ni", "Ni", "Ni", "Ni", "Ni", "Si", "Si", "Si", "Si", "Si", "Si", "Si", "Si", "Si", "Si", "Si", "Si", "Ni", "Ni", "Ni", "Ni", "Ni", "Ni", "Ni", "Ni", "Ni", "Ni", "Ni", "Ni", "Si", "Si", "Si", "Si", "Si", "Si", "Si", "Si", "Si", "Si", "Si", "Si", "Ni", "Ni", "Ni", "Ni", "Ni", "Ni", "Ni", "Ni", "Ni", "Ni", "Ni", "Ni", "Si", "Si", "Si", "Si", "Si", "Si", "Si", "Si", "Si", "Si", "Si", "Si"], "cartesian_positions_angstrom": [[-9.008, 0.508, -15.877], [-7.146, -7.672, -15.883], [-6.405, -1.334, -15.879], [-9.672, -5.778, -15.831], [-5.76, 2.498, -15.892], [-4.45, -9.577, -15.771], [-3.863, -3.074, -15.785], [-3.891, -5.695, -15.792], [-6.29, -3.946, -15.784], [-8.883, -2.059, -15.784], [-3.127, 0.653, -15.717], [-0.502, -1.235, -15.692], [-5.085, -7.613, -14.902], [-6.868, 0.713, -14.934], [-4.43, -1.055, -14.863], [-7.627, -5.669, -14.888], [-10.115, -3.767, -14.847], [-1.769, -2.994, -14.802], [-9.982, -0.63, -14.186], [-4.343, 2.176, -14.113], [-7.138, -2.529, -14.079], [-6.364, 3.845, -13.987], [-4.662, -4.234, -13.978], [-1.529, 0.129, -13.904], [-4.34, -6.305, -13.322], [-8.447, 0.868, -13.328], [-6.68, -7.142, -13.318], [-3.416, -2.401, -13.246], [-9.16, -2.511, -13.274], [-3.696, 0.245, -13.234], [-6.779, -4.571, -13.202], [-8.428, 3.532, -13.155], [-4.001, -9.033, -13.115], [-6.112, -0.606, -13.151], [-9.401, -5.086, -13.072], [-6.652, 1.889, -12.332], [-7.496, 5.285, -12.112], [-7.972, -0.903, -11.933], [-4.521, 2.629, -11.909], [-2.374, -5.911, -11.935], [-6.123, -9.07, -11.885], [-5.57, -3.091, -11.815], [-7.877, -6.091, -11.827], [-1.974, -3.369, -11.698], [-4.326, -1.095, -11.684], [-4.193, -7.067, -11.295], [-10.01, -3.028, -11.261], [-5.671, 1.56, -9.918], [-5.709, -4.004, -9.624], [-7.621, 0.038, -9.715], [-1.989, 1.246, -9.607], [-7.698, 5.481, -9.664], [-7.612, -5.383, -9.624], [-1.917, -4.128, -9.524], [-3.942, -0.052, -9.585], [-3.867, -5.485, -9.547], [-9.591, -4.134, -9.348], [-5.767, 2.737, -7.834], [-5.795, -8.21, -7.728], [-5.772, -2.71, -7.668], [-1.947, -2.692, -7.664], [-9.608, -2.637, -7.59], [-7.706, 4.064, -7.769], [-7.657, -1.308, -7.736], [-7.679, -6.811, -7.748], [-3.88, -1.359, -7.65], [-3.875, -6.833, -7.637], [-3.861, 0.027, -5.758], [-5.794, -4.094, -5.769], [-7.702, -5.472, -5.793], [-5.769, 1.408, -5.834], [0.01, -0.01, -5.814], [-1.925, -4.089, -5.768], [-3.865, -5.436, -5.755], [-5.773, -9.546, -5.783], [-7.678, 0.026, -5.785], [-9.617, -4.093, -5.748], [-5.781, -8.175, -3.854], [-3.854, -1.362, -3.854], [-5.781, -2.725, -3.854], [-7.708, -6.812, -3.854], [-9.634, -2.725, -3.854], [-7.708, 4.088, -3.854], [-1.927, -2.725, -3.854], [-3.854, -6.812, -3.854], [-5.781, 2.725, -3.854], [-7.708, -1.362, -3.854], [-3.854, -5.45, -1.927], [-5.781, -9.538, -1.927], [-3.854, 0.0, -1.927], [-5.781, -4.088, -1.927], [-7.708, 0.0, -1.927], [-9.634, -4.088, -1.927], [-3.854, -10.9, -1.927], [-1.927, -4.088, -1.927], [-7.708, -5.45, -1.927], [-5.781, 1.362, -1.927], [-1.927, -2.725, 0.0], [-3.854, -6.812, 0.0], [-5.781, -8.175, 0.0], [-3.854, -1.362, 0.0], [-5.781, 2.725, 0.0], [-7.708, -1.362, 0.0], [-9.634, -2.725, 0.0], [-7.708, 4.088, 0.0], [-5.781, -2.725, 0.0], [-7.708, -6.812, 0.0], [-3.854, -10.9, 1.927], [-1.927, -4.088, 1.927], [-3.854, -5.45, 1.927], [-5.781, -9.538, 1.927], [-7.708, -5.45, 1.927], [-5.781, 1.362, 1.927], [-7.708, 0.0, 1.927], [-9.634, -4.088, 1.927], [-3.854, 0.0, 1.927], [-5.781, -4.088, 1.927], [-9.634, -2.725, 3.854], [-7.708, 4.088, 3.854], [-1.927, -2.725, 3.854], [-3.854, -6.812, 3.854], [-5.781, -2.725, 3.854], [-7.708, -6.812, 3.854], [-5.781, 2.725, 3.854], [-7.708, -1.362, 3.854], [-5.781, -8.175, 3.854], [-3.854, -1.362, 3.854], [-7.718, 0.005, 5.786], [-9.634, -4.099, 5.752], [-3.853, -10.91, 5.781], [-1.939, -4.082, 5.792], [-3.849, -0.006, 5.805], [-5.785, -4.068, 5.789], [-7.7, -5.449, 5.766], [-5.781, 1.355, 5.783], [-3.868, -5.441, 5.759], [-5.777, -9.546, 5.796], [-3.877, -6.828, 7.654], [-7.697, -6.834, 7.667], [-7.703, 4.07, 7.699], [-7.733, -1.345, 7.723], [-3.844, -1.343, 7.768], [-9.646, -2.728, 7.657], [-5.787, -2.674, 7.705], [-1.93, -2.718, 7.729], [-5.773, 2.702, 7.723], [-5.789, -8.21, 7.751], [-3.873, -5.378, 9.49], [-7.676, -5.409, 9.524], [-7.736, 5.404, 9.639], [-9.643, -4.135, 9.529], [-7.73, 0.009, 9.674], [-5.781, -4.027, 9.622], [-5.766, 1.308, 9.649], [-1.949, -4.084, 9.66], [-3.835, -0.041, 9.771], [-1.927, 1.342, 9.735], [-3.835, -6.82, 11.298], [-7.67, -6.811, 11.386], [-9.611, -2.712, 11.378], [-7.808, 3.949, 11.494], [-5.776, 2.772, 11.464], [-5.838, -2.687, 11.578], [-7.729, -1.305, 11.622], [-5.744, -8.15, 11.665], [-2.044, -2.858, 11.695], [-3.874, -1.352, 11.801], [-8.002, -5.447, 13.216], [-9.886, -4.106, 13.189], [-3.557, -6.005, 13.383], [-7.593, 5.058, 13.538], [-6.02, -3.73, 13.709], [-5.444, 2.441, 13.758], [-7.568, -0.654, 13.969], [-2.314, -3.892, 13.968], [-5.642, -8.651, 14.046], [-3.441, -0.578, 14.098], [-3.754, 1.764, 15.018], [-4.331, -4.344, 15.004], [-1.409, -2.155, 15.041], [-1.465, 0.364, 15.145], [-9.69, -0.426, 15.129], [-6.206, 1.058, 15.167], [-9.565, -3.164, 15.136], [-4.518, -7.003, 15.18], [-6.826, -5.159, 15.175], [-6.394, 3.76, 15.22], [-6.929, -2.559, 15.283], [-9.004, -5.277, 15.829], [-8.317, 1.291, 15.856], [-5.485, -0.918, 15.883], [-3.454, -2.392, 15.914], [-6.586, -7.21, 15.907], [-3.865, -8.951, 15.947], [-8.088, 4.34, 16.698], [-8.657, -1.93, 16.703], [-5.404, 2.379, 16.781], [-3.604, -5.744, 16.769], [-2.977, 0.551, 16.834], [-6.023, -3.943, 16.84], [-1.624, -2.862, 17.632], [-6.693, 0.668, 17.635], [-7.365, -5.658, 17.662], [-9.888, -3.82, 17.63], [-4.808, -7.493, 17.697], [-5.985, 4.436, 17.674], [-9.244, 0.021, 17.677], [-4.003, -3.748, 17.754], [-4.11, -1.156, 17.818], [-6.592, -1.917, 17.747], [-4.72, -10.054, 17.746], [-3.405, 2.607, 17.778], [-7.875, -3.653, 18.652], [-4.691, 0.844, 18.721], [-5.314, -5.513, 18.713], [-2.051, -0.94, 18.718], [-2.716, -7.292, 18.632], [-7.271, 2.674, 18.603], [-7.576, -0.47, 19.354], [-8.208, -6.829, 19.385], [-4.996, -2.357, 19.468], [-5.626, -8.692, 19.439], [-2.387, -4.102, 19.412], [-10.741, -5.018, 19.35], [-9.525, -3.253, 20.334], [-6.345, 1.303, 20.334], [-6.962, -5.061, 20.354], [-3.736, -0.554, 20.384], [-4.355, -6.932, 20.352], [-1.132, -2.385, 20.371], [-7.075, -2.454, 20.408], [-3.853, 2.08, 20.433], [-4.437, -4.339, 20.452], [-1.207, 0.211, 20.447], [-9.601, -0.675, 20.41], [-6.408, 3.882, 20.364], [-9.018, -5.262, 21.311], [-5.819, -0.698, 21.319], [-6.434, -7.067, 21.314], [-3.197, -2.558, 21.337], [-3.848, -8.92, 21.344], [-8.363, 1.065, 21.347], [-8.691, -2.089, 22.092], [-5.492, 2.47, 22.071], [-6.11, -3.877, 22.068], [-2.882, 0.653, 22.076], [-3.524, -5.734, 22.096], [-8.02, 4.259, 22.101], [-9.912, -3.859, 23.018], [-6.713, 0.694, 23.015], [-7.354, -5.653, 22.991], [-4.142, -1.115, 22.988], [-4.79, -7.477, 22.996], [-1.569, -2.944, 23.022], [-6.633, -1.896, 23.072], [-3.427, 2.643, 23.06], [-4.058, -3.728, 23.08], [-0.841, 0.806, 23.092], [-9.197, -0.105, 23.103], [-5.981, 4.455, 23.071], [-7.848, -3.669, 23.991], [-4.664, 0.88, 23.974], [-5.312, -5.474, 23.985], [-2.105, -0.954, 24.006], [-2.75, -7.323, 24.01], [-7.21, 2.688, 24.004], [-7.531, -0.5, 24.767], [-8.188, -6.828, 24.745], [-4.987, -2.288, 24.737], [-5.64, -8.645, 24.742], [-2.422, -4.123, 24.766], [-10.747, -5.065, 24.764], [-9.497, -3.312, 25.638], [-6.284, 1.276, 25.683], [-6.937, -5.097, 25.669], [-3.775, -0.523, 25.648], [-4.412, -6.856, 25.656], [-1.14, -2.377, 25.65], [-7.019, -2.509, 25.753], [-3.846, 2.07, 25.713], [-4.489, -4.272, 25.734], [-1.262, 0.251, 25.711], [-9.601, -0.684, 25.72], [-6.357, 3.848, 25.757], [-8.965, -5.297, 26.72], [-5.818, -0.711, 26.704], [-6.455, -7.111, 26.691], [-3.205, -2.521, 26.66], [-3.872, -8.848, 26.616], [-8.333, 1.068, 26.668], [-8.733, -2.129, 27.382], [-5.414, 2.466, 27.467], [-6.123, -3.906, 27.449], [-2.948, 0.648, 27.381], [-3.512, -5.686, 27.399], [-8.007, 4.296, 27.377]]}}, {"contact_face": "(010)", "contact_strains_percent": [6.7, 3.8], "area_angstrom2": 63.0, "formula": "Ga45Ni42P45Si39", "electron_barrier_eV": 1.38, "hole_barrier_eV": 0.86, "interface_energy_J_per_m2": 1.37, "k_mesh": [6, 2, 1], "largest_force_eV_per_angstrom": 0.072, "relaxation_settled": true, "thickest_mixed_layer_angstrom": 0.0, "contact_atoms": 81, "contact_atoms_over_3.6_angstrom_from_the_semiconductors": 60, "structure_from_the_learned_potential": {"lattice_angstrom": [[0.0, 5.45, 0.0], [-11.561, 0.0, 0.0], [-0.374, -1.133, 44.701]], "species": ["Si", "Si", "Si", "Si", "Ni", "Ni", "Ni", "Ni", "Ni", "Ni", "Ni", "Si", "Ni", "Si", "Si", "Si", "Ni", "Ni", "Si", "Ni", "Si", "Si", "Ni", "Ni", "P", "Ga", "P", "P", "Ga", "Ga", "Ga", "P", "Ga", "P", "Ga", "P", "P", "P", "P", "Ga", "Ga", "Ga", "Ga", "Ga", "Ga", "P", "P", "P", "Ga", "P", "Ga", "P", "Ga", "P", "Ga", "P", "Ga", "P", "Ga", "P", "Ga", "P", "Ga", "P", "Ga", "P", "Ga", "P", "Ga", "P", "Ga", "P", "Ga", "P", "Ga", "P", "Ga", "P", "Ga", "P", "Ga", "P", "Ga", "P", "Ga", "P", "Ga", "P", "Ga", "P", "P", "P", "P", "Ga", "Ga", "Ga", "Ga", "Ga", "Ga", "P", "P", "P", "P", "Ga", "Ga", "P", "P", "Ga", "Ga", "P", "Ga", "P", "P", "Ga", "Ni", "Si", "Si", "Ni", "Si", "Ni", "Ni", "Si", "Ni", "Si", "Ni", "Si", "Si", "Ni", "Ni", "Si", "Ni", "Ni", "Ni", "Ni", "Ni", "Si", "Si", "Si", "Si", "Si", "Si", "Ni", "Ni", "Ni", "Ni", "Si", "Si", "Si", "Si", "Si", "Si", "Ni", "Ni", "Ni", "Ni", "Si", "Si", "Ni", "Ni", "Ni", "Ni", "Si", "Si", "Si", "Si", "Si", "Si", "Ni", "Ni", "Ni", "Ni"], "cartesian_positions_angstrom": [[-5.17, 4.107, -18.5], [-10.949, 4.096, -18.457], [-8.843, 1.346, -18.462], [-3.014, 1.405, -18.381], [-1.553, 5.079, -18.461], [-6.656, 2.324, -18.442], [-7.335, 5.066, -18.414], [-0.862, 2.339, -18.366], [-3.726, 5.113, -17.064], [-4.456, 2.511, -17.033], [-10.261, 2.362, -16.959], [-8.062, 3.331, -16.951], [-9.575, 5.091, -16.895], [-0.154, 0.58, -16.891], [-5.807, 0.672, -16.905], [-2.3, 3.41, -16.827], [-7.303, 5.008, -15.659], [-0.938, 2.244, -15.539], [-8.713, 1.281, -15.517], [-6.56, 2.326, -15.504], [-5.108, 4.118, -15.458], [-11.088, 3.997, -15.402], [-1.512, 5.092, -15.358], [-9.029, 3.363, -14.806], [-1.946, 1.371, -13.759], [-3.971, 5.428, -13.681], [-5.863, 1.435, -13.542], [-9.592, 1.495, -13.37], [-11.507, 5.534, -13.395], [-7.7, 5.395, -13.303], [-1.944, 2.702, -11.695], [-3.832, 4.124, -11.663], [-5.737, 2.724, -11.596], [-0.015, 4.098, -11.543], [-9.622, 2.817, -11.422], [-7.669, 4.069, -11.422], [-1.929, 1.382, -9.702], [-5.739, 1.374, -9.644], [-9.642, 1.348, -9.589], [-3.831, 5.433, -9.683], [-0.025, 5.453, -9.613], [-7.673, 5.491, -9.565], [-1.93, 2.724, -7.739], [-5.757, 2.729, -7.712], [-9.634, 2.737, -7.683], [-3.839, 4.099, -7.727], [-0.007, 4.089, -7.695], [-7.694, 4.086, -7.675], [-0.004, 0.006, -5.774], [-1.926, 1.369, -5.796], [-7.699, 0.007, -5.766], [-9.633, 1.362, -5.77], [-3.846, 0.0, -5.787], [-5.771, 1.366, -5.781], [-9.634, 2.725, -3.854], [0.0, 4.088, -3.854], [-5.781, 2.725, -3.854], [-7.708, 4.088, -3.854], [-1.927, 2.725, -3.854], [-3.854, 4.088, -3.854], [-7.708, 0.0, -1.927], [-9.634, 1.362, -1.927], [-3.854, 0.0, -1.927], [-5.781, 1.362, -1.927], [0.0, 0.0, -1.927], [-1.927, 1.362, -1.927], [-5.781, 2.725, 0.0], [-7.708, 4.088, 0.0], [-1.927, 2.725, 0.0], [-3.854, 4.088, 0.0], [-9.634, 2.725, 0.0], [0.0, 4.088, 0.0], [-3.854, 0.0, 1.927], [-5.781, 1.362, 1.927], [0.0, 0.0, 1.927], [-1.927, 1.362, 1.927], [-7.708, 0.0, 1.927], [-9.634, 1.362, 1.927], [-1.927, 2.725, 3.854], [-3.854, 4.088, 3.854], [-9.634, 2.725, 3.854], [0.0, 4.088, 3.854], [-5.781, 2.725, 3.854], [-7.708, 4.088, 3.854], [-0.003, -0.003, 5.782], [-1.928, 1.358, 5.778], [-7.716, 0.004, 5.77], [-9.643, 1.363, 5.788], [-3.854, -0.003, 5.781], [-5.782, 1.356, 5.771], [-7.719, 4.081, 7.683], [-3.852, 4.078, 7.709], [-0.011, 4.085, 7.716], [-5.787, 2.728, 7.687], [-1.928, 2.713, 7.705], [-9.646, 2.723, 7.72], [-7.729, 5.445, 9.598], [-3.862, 5.462, 9.621], [-11.565, 5.433, 9.653], [-5.788, 1.342, 9.59], [-1.932, 1.367, 9.649], [-9.655, 1.351, 9.658], [-7.709, 3.998, 11.455], [-5.757, 2.704, 11.499], [-1.992, 2.804, 11.531], [-3.907, 4.148, 11.578], [-11.55, 4.052, 11.589], [-9.618, 2.646, 11.643], [-7.578, 5.157, 13.437], [-1.988, 1.438, 13.411], [-0.094, 5.477, 13.446], [-5.886, 1.436, 13.472], [-9.522, 1.162, 13.56], [-3.858, 5.4, 13.614], [-6.566, 2.966, 14.958], [-2.603, 2.298, 15.461], [-8.583, 2.255, 15.511], [-4.782, 1.308, 15.55], [-6.234, 5.032, 15.62], [-4.107, 4.058, 15.668], [-10.609, 1.262, 15.657], [-0.482, 4.883, 15.71], [-9.911, 4.046, 15.815], [-3.35, 0.294, 16.973], [-7.036, 1.215, 17.019], [-11.318, 2.933, 17.091], [-5.523, 2.951, 17.071], [-1.936, 3.893, 17.083], [-1.222, 1.208, 17.084], [-9.162, 0.274, 17.108], [-7.71, 3.932, 17.116], [-4.116, 4.004, 18.523], [-4.816, 1.259, 18.576], [-10.593, 1.263, 18.655], [-9.895, 3.98, 18.643], [-6.313, 4.976, 18.603], [-0.528, 4.953, 18.627], [-8.389, 2.232, 18.636], [-2.645, 2.213, 18.622], [-11.315, 2.973, 20.144], [-5.481, 2.975, 20.118], [-7.689, 3.94, 20.149], [-1.951, 3.942, 20.125], [-6.984, 1.223, 20.173], [-1.238, 1.211, 20.146], [-9.172, 0.241, 20.145], [-3.445, 0.231, 20.128], [-6.284, 4.946, 21.677], [-0.536, 4.947, 21.665], [-8.411, 2.233, 21.674], [-2.64, 2.231, 21.665], [-9.898, 3.984, 21.669], [-4.112, 3.98, 21.702], [-10.598, 1.253, 21.652], [-4.812, 1.261, 21.686], [-11.308, 2.966, 23.19], [-5.517, 2.964, 23.227], [-7.709, 3.944, 23.192], [-1.925, 3.94, 23.216], [-7.005, 1.214, 23.19], [-1.221, 1.217, 23.166], [-9.202, 0.246, 23.198], [-3.406, 0.252, 23.22], [-6.314, 4.959, 24.741], [-0.536, 4.974, 24.737], [-8.406, 2.231, 24.728], [-2.603, 2.215, 24.751], [-9.9, 3.972, 24.712], [-4.099, 3.99, 24.729], [-10.612, 1.261, 24.731], [-4.811, 1.249, 24.753]]}, "structure_relaxed_in_r2scan": {"lattice_angstrom": [[0.0, 5.45, 0.0], [-11.561, 0.0, 0.0], [-0.371, -1.14, 44.676]], "species": ["Si", "Si", "Si", "Si", "Ni", "Ni", "Ni", "Ni", "Ni", "Ni", "Ni", "Si", "Ni", "Si", "Si", "Si", "Ni", "Ni", "Si", "Ni", "Si", "Si", "Ni", "Ni", "P", "Ga", "P", "P", "Ga", "Ga", "Ga", "P", "Ga", "P", "Ga", "P", "P", "P", "P", "Ga", "Ga", "Ga", "Ga", "Ga", "Ga", "P", "P", "P", "Ga", "P", "Ga", "P", "Ga", "P", "Ga", "P", "Ga", "P", "Ga", "P", "Ga", "P", "Ga", "P", "Ga", "P", "Ga", "P", "Ga", "P", "Ga", "P", "Ga", "P", "Ga", "P", "Ga", "P", "Ga", "P", "Ga", "P", "Ga", "P", "Ga", "P", "Ga", "P", "Ga", "P", "P", "P", "P", "Ga", "Ga", "Ga", "Ga", "Ga", "Ga", "P", "P", "P", "P", "Ga", "Ga", "P", "P", "Ga", "Ga", "P", "Ga", "P", "P", "Ga", "Ni", "Si", "Si", "Ni", "Si", "Ni", "Ni", "Si", "Ni", "Si", "Ni", "Si", "Si", "Ni", "Ni", "Si", "Ni", "Ni", "Ni", "Ni", "Ni", "Si", "Si", "Si", "Si", "Si", "Si", "Ni", "Ni", "Ni", "Ni", "Si", "Si", "Si", "Si", "Si", "Si", "Ni", "Ni", "Ni", "Ni", "Si", "Si", "Ni", "Ni", "Ni", "Ni", "Si", "Si", "Si", "Si", "Si", "Si", "Ni", "Ni", "Ni", "Ni"], "cartesian_positions_angstrom": [[-5.184, 4.114, -18.503], [-10.947, 4.111, -18.461], [-8.826, 1.34, -18.46], [-3.005, 1.412, -18.382], [-1.56, 5.078, -18.467], [-6.658, 2.324, -18.474], [-7.337, 5.052, -18.425], [-0.864, 2.348, -18.394], [-3.739, 5.128, -17.098], [-4.462, 2.524, -17.057], [-10.266, 2.361, -16.984], [-8.06, 3.32, -16.96], [-9.58, 5.087, -16.892], [-0.161, 0.583, -16.887], [-5.814, 0.687, -16.906], [-2.316, 3.432, -16.867], [-7.301, 4.994, -15.678], [-0.984, 2.271, -15.581], [-8.698, 1.277, -15.531], [-6.556, 2.335, -15.497], [-5.106, 4.122, -15.467], [-11.078, 3.98, -15.389], [-1.501, 5.085, -15.348], [-9.025, 3.356, -14.819], [-1.943, 1.355, -13.776], [-3.982, 5.418, -13.672], [-5.863, 1.437, -13.514], [-9.584, 1.497, -13.378], [-11.508, 5.529, -13.384], [-7.691, 5.368, -13.33], [-1.945, 2.703, -11.698], [-3.835, 4.125, -11.653], [-5.738, 2.725, -11.576], [-0.011, 4.086, -11.537], [-9.618, 2.801, -11.419], [-7.674, 4.067, -11.42], [-1.93, 1.384, -9.704], [-5.743, 1.371, -9.636], [-9.646, 1.343, -9.585], [-3.83, 5.437, -9.681], [-0.03, 5.451, -9.612], [-7.678, 5.487, -9.568], [-1.932, 2.724, -7.74], [-5.759, 2.728, -7.709], [-9.637, 2.733, -7.682], [-3.842, 4.098, -7.728], [-0.009, 4.086, -7.694], [-7.696, 4.082, -7.678], [-0.007, 0.004, -5.775], [-1.928, 1.369, -5.796], [-7.7, 0.004, -5.769], [-9.635, 1.359, -5.769], [-3.847, -0.002, -5.788], [-5.772, 1.364, -5.78], [-9.634, 2.725, -3.854], [0.0, 4.088, -3.854], [-5.781, 2.725, -3.854], [-7.708, 4.088, -3.854], [-1.927, 2.725, -3.854], [-3.854, 4.088, -3.854], [-7.708, 0.0, -1.927], [-9.634, 1.362, -1.927], [-3.854, 0.0, -1.927], [-5.781, 1.362, -1.927], [0.0, 0.0, -1.927], [-1.927, 1.362, -1.927], [-5.781, 2.725, 0.0], [-7.708, 4.088, 0.0], [-1.927, 2.725, 0.0], [-3.854, 4.088, 0.0], [-9.634, 2.725, 0.0], [0.0, 4.088, 0.0], [-3.854, 0.0, 1.927], [-5.781, 1.362, 1.927], [0.0, 0.0, 1.927], [-1.927, 1.362, 1.927], [-7.708, 0.0, 1.927], [-9.634, 1.362, 1.927], [-1.927, 2.725, 3.854], [-3.854, 4.088, 3.854], [-9.634, 2.725, 3.854], [0.0, 4.088, 3.854], [-5.781, 2.725, 3.854], [-7.708, 4.088, 3.854], [-0.0, 0.0, 5.782], [-1.926, 1.362, 5.781], [-7.715, 0.007, 5.77], [-9.64, 1.368, 5.788], [-3.851, -0.001, 5.781], [-5.781, 1.36, 5.768], [-7.717, 4.089, 7.685], [-3.846, 4.085, 7.71], [-0.006, 4.095, 7.717], [-5.784, 2.737, 7.677], [-1.922, 2.72, 7.708], [-9.644, 2.73, 7.72], [-7.726, 5.453, 9.606], [-3.851, 5.482, 9.619], [-11.556, 5.446, 9.655], [-5.784, 1.352, 9.572], [-1.921, 1.384, 9.654], [-9.647, 1.364, 9.656], [-7.693, 4.012, 11.462], [-5.736, 2.718, 11.464], [-1.984, 2.823, 11.538], [-3.896, 4.172, 11.574], [-11.542, 4.078, 11.594], [-9.61, 2.662, 11.64], [-7.516, 5.212, 13.424], [-2.0, 1.468, 13.432], [-0.099, 5.521, 13.449], [-5.866, 1.499, 13.439], [-9.489, 1.187, 13.559], [-3.874, 5.425, 13.603], [-6.57, 2.945, 14.995], [-2.618, 2.308, 15.481], [-8.6, 2.244, 15.507], [-4.764, 1.293, 15.557], [-6.248, 5.024, 15.62], [-4.122, 4.055, 15.687], [-10.597, 1.224, 15.728], [-0.435, 4.858, 15.712], [-9.913, 4.0, 15.93], [-3.397, 0.292, 17.026], [-7.012, 1.19, 17.059], [-11.372, 2.895, 17.099], [-5.516, 2.922, 17.082], [-1.955, 3.914, 17.082], [-1.25, 1.16, 17.111], [-9.139, 0.274, 17.13], [-7.706, 3.909, 17.121], [-4.115, 4.007, 18.532], [-4.828, 1.265, 18.663], [-10.6, 1.252, 18.695], [-9.9, 3.971, 18.649], [-6.313, 4.955, 18.616], [-0.538, 4.929, 18.644], [-8.38, 2.232, 18.658], [-2.648, 2.224, 18.628], [-11.308, 2.974, 20.154], [-5.486, 2.989, 20.132], [-7.689, 3.931, 20.198], [-1.945, 3.919, 20.174], [-6.996, 1.207, 20.208], [-1.242, 1.206, 20.152], [-9.17, 0.218, 20.152], [-3.42, 0.208, 20.131], [-6.264, 4.942, 21.685], [-0.531, 4.958, 21.676], [-8.431, 2.231, 21.675], [-2.642, 2.215, 21.673], [-9.909, 3.99, 21.712], [-4.107, 3.982, 21.723], [-10.604, 1.26, 21.633], [-4.808, 1.267, 21.636], [-11.328, 2.943, 23.188], [-5.523, 2.946, 23.208], [-7.709, 3.935, 23.166], [-1.93, 3.93, 23.192], [-7.003, 1.202, 23.165], [-1.227, 1.2, 23.183], [-9.205, 0.257, 23.192], [-3.417, 0.257, 23.208], [-6.313, 4.959, 24.715], [-0.534, 4.956, 24.716], [-8.414, 2.23, 24.702], [-2.624, 2.227, 24.734], [-9.903, 3.978, 24.657], [-4.113, 4.001, 24.69], [-10.613, 1.253, 24.738], [-4.811, 1.255, 24.75]]}}, {"contact_face": "(010)", "contact_strains_percent": [0.6, -2.1], "area_angstrom2": 84.0, "formula": "Ga60Ni49P60Si47", "electron_barrier_eV": 1.06, "hole_barrier_eV": 1.17, "interface_energy_J_per_m2": 1.55, "k_mesh": [6, 2, 1], "largest_force_eV_per_angstrom": 0.083, "relaxation_settled": true, "thickest_mixed_layer_angstrom": 0.0, "contact_atoms": 96, "contact_atoms_over_3.6_angstrom_from_the_semiconductors": 67, "structure_from_the_learned_potential": {"lattice_angstrom": [[0.0, 5.45, 0.0], [-15.415, 0.0, 0.0], [0.058, 2.367, 42.666]], "species": ["Si", "Ni", "Si", "Si", "Ni", "Si", "Si", "Si", "Ni", "Ni", "Ni", "Ni", "Ni", "Si", "Ni", "Ni", "Si", "Ni", "Ni", "Si", "Ni", "Si", "Si", "Si", "Ni", "P", "Ga", "Ga", "P", "P", "Ga", "Ga", "P", "Ga", "P", "P", "Ga", "Ga", "P", "Ga", "P", "P", "P", "P", "P", "Ga", "Ga", "Ga", "Ga", "Ga", "Ga", "Ga", "Ga", "P", "P", "P", "P", "Ga", "P", "Ga", "P", "Ga", "P", "Ga", "P", "Ga", "P", "Ga", "P", "Ga", "P", "Ga", "P", "Ga", "P", "Ga", "P", "Ga", "P", "Ga", "P", "Ga", "P", "Ga", "P", "Ga", "P", "Ga", "P", "Ga", "P", "Ga", "P", "Ga", "P", "Ga", "P", "Ga", "P", "Ga", "P", "Ga", "P", "Ga", "P", "Ga", "P", "Ga", "P", "Ga", "P", "Ga", "P", "P", "P", "P", "P", "Ga", "Ga", "Ga", "Ga", "Ga", "Ga", "Ga", "Ga", "P", "P", "P", "P", "P", "Ga", "P", "Ga", "P", "Ga", "P", "Ga", "Ga", "P", "Ga", "P", "Ga", "P", "Ga", "P", "Ni", "Si", "Si", "Ni", "Si", "Si", "Si", "Ni", "Ni", "Ni", "Ni", "Si", "Si", "Ni", "Ni", "Ni", "Si", "Si", "Si", "Ni", "Si", "Ni", "Ni", "Si", "Si", "Si", "Ni", "Ni", "Ni", "Si", "Si", "Si", "Ni", "Ni", "Ni", "Ni", "Ni", "Ni", "Si", "Si", "Si", "Ni", "Ni", "Ni", "Si", "Si", "Si", "Si", "Si", "Si", "Ni", "Ni", "Ni", "Si", "Si", "Si", "Ni", "Ni", "Ni", "Ni", "Ni", "Ni", "Si", "Si", "Si", "Ni", "Ni", "Ni", "Si", "Si", "Si"], "cartesian_positions_angstrom": [[-1.144, 3.661, -17.256], [-5.382, 1.586, -17.246], [-3.719, 5.554, -17.255], [-8.839, 5.541, -17.224], [-13.025, 2.28, -17.229], [-13.854, 5.524, -17.239], [-11.291, 3.761, -17.231], [-6.191, 3.748, -17.193], [-2.847, 2.22, -17.127], [-10.47, 1.616, -17.135], [-0.139, 1.564, -17.127], [-7.93, 2.24, -17.096], [-15.383, 4.8, -15.746], [-12.126, 0.969, -15.699], [-7.783, 4.304, -15.671], [-2.817, 4.298, -15.666], [-1.718, 0.754, -15.648], [-12.809, 4.286, -15.648], [-5.223, 5.001, -15.576], [-6.932, 0.998, -15.523], [-10.329, 4.942, -15.528], [-4.484, 2.841, -15.478], [-9.476, 2.794, -15.372], [-14.368, 2.686, -15.309], [-1.168, 2.752, -15.008], [-5.415, 1.542, -13.836], [-3.58, 5.336, -13.62], [-8.242, 5.174, -13.615], [-13.554, 1.36, -13.515], [-9.778, 1.461, -13.46], [-11.633, 5.241, -13.496], [0.004, 5.242, -13.416], [-1.745, 1.423, -13.319], [-5.728, 2.737, -11.704], [-7.705, 4.071, -11.618], [-3.83, 4.126, -11.603], [-13.471, 2.687, -11.533], [-9.643, 2.731, -11.489], [-11.572, 4.076, -11.481], [-1.912, 2.78, -11.431], [-15.365, 4.048, -11.435], [-5.777, 1.385, -9.742], [-9.62, 1.34, -9.615], [-13.468, 1.357, -9.6], [-1.926, 1.35, -9.583], [-7.682, 5.449, -9.668], [-3.857, 5.461, -9.648], [-11.561, 5.456, -9.568], [-15.395, 5.464, -9.568], [-5.774, 2.722, -7.754], [-9.612, 2.724, -7.692], [-13.483, 2.735, -7.68], [-1.932, 2.73, -7.674], [-7.691, 4.092, -7.738], [-3.861, 4.092, -7.728], [-11.544, 4.074, -7.68], [0.001, 4.084, -7.671], [-11.552, 0.006, -5.764], [-13.482, 1.358, -5.774], [-7.693, -0.004, -5.784], [-9.62, 1.358, -5.779], [-3.862, -0.003, -5.782], [-5.779, 1.37, -5.811], [0.0, 0.008, -5.76], [-1.934, 1.357, -5.768], [-9.634, 2.725, -3.854], [-11.561, 4.088, -3.854], [-5.781, 2.725, -3.854], [-7.708, 4.088, -3.854], [-1.927, 2.725, -3.854], [-3.854, 4.088, -3.854], [-13.488, 2.725, -3.854], [0.0, 4.088, -3.854], [-7.708, 0.0, -1.927], [-9.634, 1.362, -1.927], [-3.854, 0.0, -1.927], [-5.781, 1.362, -1.927], [0.0, 0.0, -1.927], [-1.927, 1.362, -1.927], [-11.561, 0.0, -1.927], [-13.488, 1.362, -1.927], [-5.781, 2.725, 0.0], [-7.708, 4.088, 0.0], [-1.927, 2.725, 0.0], [-3.854, 4.088, 0.0], [-13.488, 2.725, 0.0], [0.0, 4.088, 0.0], [-9.634, 2.725, 0.0], [-11.561, 4.088, 0.0], [-3.854, 0.0, 1.927], [-5.781, 1.362, 1.927], [0.0, 0.0, 1.927], [-1.927, 1.362, 1.927], [-11.561, 0.0, 1.927], [-13.488, 1.362, 1.927], [-7.708, 0.0, 1.927], [-9.634, 1.362, 1.927], [-1.927, 2.725, 3.854], [-3.854, 4.088, 3.854], [-13.488, 2.725, 3.854], [0.0, 4.088, 3.854], [-9.634, 2.725, 3.854], [-11.561, 4.088, 3.854], [-5.781, 2.725, 3.854], [-7.708, 4.088, 3.854], [-0.006, -0.008, 5.785], [-1.925, 1.362, 5.797], [-11.573, -0.003, 5.777], [-13.499, 1.358, 5.785], [-7.707, 0.006, 5.76], [-9.642, 1.351, 5.765], [-3.848, -0.0, 5.773], [-5.777, 1.359, 5.784], [-7.719, 4.074, 7.668], [-3.846, 4.076, 7.697], [-11.577, 4.073, 7.701], [-0.007, 4.084, 7.732], [-9.654, 2.72, 7.672], [-5.781, 2.732, 7.702], [-13.499, 2.714, 7.712], [-1.922, 2.711, 7.736], [-7.73, 5.48, 9.541], [-3.854, 5.444, 9.598], [-11.572, 5.413, 9.634], [-15.415, 5.44, 9.666], [-9.668, 1.35, 9.587], [-5.786, 1.337, 9.62], [-13.481, 1.336, 9.642], [-1.933, 1.355, 9.697], [-7.718, 4.061, 11.404], [-9.674, 2.763, 11.454], [-3.915, 4.096, 11.521], [-5.813, 2.705, 11.52], [-15.406, 3.992, 11.568], [-13.419, 2.681, 11.564], [-11.556, 4.141, 11.623], [-1.984, 2.718, 11.64], [-8.051, 5.132, 13.402], [-9.542, 1.476, 13.396], [-4.147, 5.312, 13.533], [-13.366, 1.278, 13.532], [-14.933, 4.99, 13.597], [-2.232, 1.36, 13.65], [-11.357, 5.395, 13.728], [-5.556, 1.962, 13.778], [-5.239, 3.847, 15.222], [-3.422, 2.496, 15.259], [-6.306, 0.499, 15.329], [-13.045, 4.645, 15.368], [-8.92, 2.46, 15.37], [-13.816, 2.491, 15.404], [-1.014, 0.639, 15.45], [-10.553, 3.968, 15.453], [-2.74, 4.63, 15.494], [-0.152, 3.969, 15.567], [-7.986, 4.524, 15.587], [-12.05, 3.418, 17.004], [-4.374, 5.115, 16.97], [-7.804, 1.217, 16.957], [-0.029, 1.9, 17.001], [-5.155, 1.828, 16.96], [-9.611, 5.253, 17.0], [-6.806, 3.304, 16.979], [-1.779, 3.342, 17.054], [-2.665, 1.202, 17.048], [-14.501, 5.218, 17.085], [-12.879, 1.271, 17.153], [-10.336, 1.95, 17.13], [-8.723, 2.435, 18.699], [-13.875, 2.476, 18.762], [-3.607, 2.424, 18.721], [-5.288, 3.924, 18.707], [-10.428, 3.957, 18.744], [-0.154, 3.952, 18.683], [-6.166, 0.67, 18.66], [-11.285, 0.675, 18.741], [-1.034, 0.686, 18.708], [-7.858, 4.603, 18.574], [-12.982, 4.63, 18.753], [-2.733, 4.614, 18.702], [-7.756, 1.212, 20.373], [-12.921, 1.215, 20.413], [-2.639, 1.212, 20.409], [-6.916, 3.416, 20.343], [-12.029, 3.384, 20.414], [-1.768, 3.398, 20.392], [-10.322, 1.901, 20.407], [-0.081, 1.9, 20.418], [-5.22, 1.892, 20.384], [-9.43, 5.166, 20.369], [-14.631, 5.169, 20.404], [-4.339, 5.169, 20.392], [-8.698, 2.435, 22.077], [-13.886, 2.446, 22.099], [-3.6, 2.451, 22.084], [-5.305, 3.938, 22.068], [-10.402, 3.937, 22.062], [-0.164, 3.933, 22.098], [-6.182, 0.669, 22.073], [-11.279, 0.648, 22.069], [-1.027, 0.672, 22.118], [-7.857, 4.619, 22.065], [-12.995, 4.624, 22.078], [-2.724, 4.623, 22.088], [-7.774, 1.22, 23.805], [-12.891, 1.208, 23.74], [-2.658, 1.214, 23.782], [-6.929, 3.426, 23.786], [-12.002, 3.404, 23.753], [-1.757, 3.429, 23.819], [-10.321, 1.903, 23.739], [-0.076, 1.884, 23.839], [-5.233, 1.9, 23.746], [-9.441, 5.138, 23.779], [-14.595, 5.142, 23.785], [-4.343, 5.164, 23.755]]}, "structure_relaxed_in_r2scan": {"lattice_angstrom": [[0.0, 5.45, 0.0], [-15.415, 0.0, 0.0], [0.05, 2.371, 42.677]], "species": ["Si", "Ni", "Si", "Si", "Ni", "Si", "Si", "Si", "Ni", "Ni", "Ni", "Ni", "Ni", "Si", "Ni", "Ni", "Si", "Ni", "Ni", "Si", "Ni", "Si", "Si", "Si", "Ni", "P", "Ga", "Ga", "P", "P", "Ga", "Ga", "P", "Ga", "P", "P", "Ga", "Ga", "P", "Ga", "P", "P", "P", "P", "P", "Ga", "Ga", "Ga", "Ga", "Ga", "Ga", "Ga", "Ga", "P", "P", "P", "P", "Ga", "P", "Ga", "P", "Ga", "P", "Ga", "P", "Ga", "P", "Ga", "P", "Ga", "P", "Ga", "P", "Ga", "P", "Ga", "P", "Ga", "P", "Ga", "P", "Ga", "P", "Ga", "P", "Ga", "P", "Ga", "P", "Ga", "P", "Ga", "P", "Ga", "P", "Ga", "P", "Ga", "P", "Ga", "P", "Ga", "P", "Ga", "P", "Ga", "P", "Ga", "P", "Ga", "P", "Ga", "P", "P", "P", "P", "P", "Ga", "Ga", "Ga", "Ga", "Ga", "Ga", "Ga", "Ga", "P", "P", "P", "P", "P", "Ga", "P", "Ga", "P", "Ga", "P", "Ga", "Ga", "P", "Ga", "P", "Ga", "P", "Ga", "P", "Ni", "Si", "Si", "Ni", "Si", "Si", "Si", "Ni", "Ni", "Ni", "Ni", "Si", "Si", "Ni", "Ni", "Ni", "Si", "Si", "Si", "Ni", "Si", "Ni", "Ni", "Si", "Si", "Si", "Ni", "Ni", "Ni", "Si", "Si", "Si", "Ni", "Ni", "Ni", "Ni", "Ni", "Ni", "Si", "Si", "Si", "Ni", "Ni", "Ni", "Si", "Si", "Si", "Si", "Si", "Si", "Ni", "Ni", "Ni", "Si", "Si", "Si", "Ni", "Ni", "Ni", "Ni", "Ni", "Ni", "Si", "Si", "Si", "Ni", "Ni", "Ni", "Si", "Si", "Si"], "cartesian_positions_angstrom": [[-1.147, 3.65, -17.262], [-5.372, 1.569, -17.246], [-3.706, 5.534, -17.274], [-8.83, 5.527, -17.242], [-13.02, 2.287, -17.281], [-13.874, 5.52, -17.273], [-11.291, 3.746, -17.246], [-6.184, 3.731, -17.201], [-2.856, 2.217, -17.166], [-10.451, 1.596, -17.16], [-0.134, 1.553, -17.144], [-7.923, 2.229, -17.105], [-15.413, 4.784, -15.732], [-12.121, 0.941, -15.787], [-7.787, 4.308, -15.684], [-2.803, 4.277, -15.662], [-1.735, 0.734, -15.719], [-12.85, 4.304, -15.702], [-5.204, 4.99, -15.585], [-6.906, 0.988, -15.544], [-10.354, 4.912, -15.552], [-4.478, 2.835, -15.505], [-9.469, 2.788, -15.39], [-14.302, 2.667, -15.293], [-1.123, 2.689, -15.052], [-5.412, 1.574, -13.859], [-3.575, 5.356, -13.63], [-8.306, 5.143, -13.631], [-13.56, 1.346, -13.466], [-9.778, 1.495, -13.464], [-11.666, 5.265, -13.515], [0.011, 5.28, -13.401], [-1.752, 1.427, -13.318], [-5.743, 2.733, -11.713], [-7.706, 4.093, -11.613], [-3.84, 4.129, -11.611], [-13.476, 2.694, -11.525], [-9.642, 2.741, -11.492], [-11.572, 4.086, -11.49], [-1.928, 2.773, -11.441], [-15.384, 4.044, -11.439], [-5.78, 1.4, -9.724], [-9.626, 1.351, -9.608], [-13.473, 1.362, -9.587], [-1.932, 1.354, -9.577], [-7.686, 5.463, -9.673], [-3.866, 5.467, -9.663], [-11.564, 5.459, -9.589], [-15.4, 5.464, -9.586], [-5.779, 2.727, -7.751], [-9.617, 2.728, -7.696], [-13.484, 2.737, -7.683], [-1.934, 2.732, -7.68], [-7.696, 4.1, -7.733], [-3.863, 4.099, -7.726], [-11.547, 4.082, -7.681], [-0.001, 4.088, -7.672], [-11.552, 0.005, -5.772], [-13.484, 1.36, -5.769], [-7.696, -0.003, -5.789], [-9.621, 1.362, -5.774], [-3.864, -0.001, -5.788], [-5.781, 1.373, -5.802], [-0.002, 0.008, -5.767], [-1.935, 1.361, -5.766], [-9.634, 2.725, -3.854], [-11.561, 4.088, -3.854], [-5.781, 2.725, -3.854], [-7.708, 4.088, -3.854], [-1.927, 2.725, -3.854], [-3.854, 4.088, -3.854], [-13.488, 2.725, -3.854], [0.0, 4.088, -3.854], [-7.708, 0.0, -1.927], [-9.634, 1.362, -1.927], [-3.854, 0.0, -1.927], [-5.781, 1.362, -1.927], [0.0, 0.0, -1.927], [-1.927, 1.362, -1.927], [-11.561, 0.0, -1.927], [-13.488, 1.362, -1.927], [-5.781, 2.725, 0.0], [-7.708, 4.088, 0.0], [-1.927, 2.725, 0.0], [-3.854, 4.088, 0.0], [-13.488, 2.725, 0.0], [0.0, 4.088, 0.0], [-9.634, 2.725, 0.0], [-11.561, 4.088, 0.0], [-3.854, 0.0, 1.927], [-5.781, 1.362, 1.927], [0.0, 0.0, 1.927], [-1.927, 1.362, 1.927], [-11.561, 0.0, 1.927], [-13.488, 1.362, 1.927], [-7.708, 0.0, 1.927], [-9.634, 1.362, 1.927], [-1.927, 2.725, 3.854], [-3.854, 4.088, 3.854], [-13.488, 2.725, 3.854], [0.0, 4.088, 3.854], [-9.634, 2.725, 3.854], [-11.561, 4.088, 3.854], [-5.781, 2.725, 3.854], [-7.708, 4.088, 3.854], [-0.008, -0.005, 5.788], [-1.926, 1.368, 5.794], [-11.574, 0.001, 5.778], [-13.5, 1.363, 5.782], [-7.707, 0.007, 5.765], [-9.641, 1.356, 5.765], [-3.849, 0.003, 5.777], [-5.778, 1.365, 5.782], [-7.718, 4.088, 7.672], [-3.848, 4.09, 7.701], [-11.576, 4.083, 7.695], [-0.008, 4.096, 7.732], [-9.651, 2.729, 7.675], [-5.782, 2.741, 7.703], [-13.501, 2.724, 7.711], [-1.925, 2.719, 7.738], [-7.729, 5.49, 9.56], [-3.859, 5.456, 9.619], [-11.571, 5.43, 9.631], [-15.415, 5.453, 9.678], [-9.666, 1.368, 9.587], [-5.788, 1.36, 9.618], [-13.48, 1.351, 9.633], [-1.935, 1.37, 9.69], [-7.716, 4.093, 11.424], [-9.672, 2.791, 11.457], [-3.917, 4.112, 11.54], [-5.818, 2.716, 11.538], [-15.402, 4.008, 11.574], [-13.412, 2.691, 11.561], [-11.556, 4.166, 11.607], [-1.976, 2.721, 11.65], [-8.09, 5.174, 13.432], [-9.57, 1.52, 13.396], [-4.135, 5.317, 13.567], [-13.371, 1.304, 13.528], [-14.867, 4.962, 13.615], [-2.242, 1.404, 13.664], [-11.353, 5.395, 13.734], [-5.554, 1.972, 13.794], [-5.22, 3.835, 15.241], [-3.405, 2.495, 15.291], [-6.312, 0.499, 15.34], [-13.026, 4.639, 15.401], [-8.914, 2.471, 15.392], [-13.817, 2.502, 15.389], [-1.046, 0.634, 15.454], [-10.56, 3.983, 15.477], [-2.74, 4.609, 15.536], [-0.143, 3.984, 15.576], [-7.961, 4.513, 15.586], [-12.053, 3.38, 17.013], [-4.38, 5.12, 16.988], [-7.806, 1.199, 16.978], [-0.018, 1.905, 16.98], [-5.156, 1.828, 16.962], [-9.6, 5.248, 17.0], [-6.823, 3.285, 16.992], [-1.768, 3.322, 17.074], [-2.664, 1.192, 17.056], [-14.514, 5.235, 17.104], [-12.869, 1.254, 17.128], [-10.332, 1.936, 17.115], [-8.741, 2.431, 18.703], [-13.868, 2.439, 18.76], [-3.6, 2.421, 18.72], [-5.291, 3.915, 18.714], [-10.43, 3.962, 18.742], [-0.14, 3.939, 18.68], [-6.172, 0.66, 18.665], [-11.291, 0.685, 18.738], [-1.019, 0.684, 18.7], [-7.868, 4.6, 18.583], [-12.972, 4.614, 18.746], [-2.73, 4.61, 18.705], [-7.758, 1.208, 20.386], [-12.919, 1.205, 20.444], [-2.633, 1.208, 20.414], [-6.929, 3.402, 20.337], [-12.028, 3.377, 20.411], [-1.761, 3.389, 20.383], [-10.322, 1.896, 20.426], [-0.076, 1.894, 20.424], [-5.219, 1.887, 20.38], [-9.439, 5.167, 20.373], [-14.624, 5.162, 20.396], [-4.336, 5.178, 20.376], [-8.696, 2.436, 22.086], [-13.896, 2.456, 22.102], [-3.606, 2.447, 22.083], [-5.308, 3.937, 22.038], [-10.404, 3.931, 22.064], [-0.176, 3.936, 22.086], [-6.178, 0.663, 22.072], [-11.278, 0.628, 22.075], [-1.028, 0.664, 22.114], [-7.855, 4.614, 22.064], [-13.005, 4.616, 22.08], [-2.73, 4.616, 22.069], [-7.771, 1.209, 23.808], [-12.897, 1.212, 23.716], [-2.666, 1.205, 23.764], [-6.919, 3.422, 23.792], [-11.999, 3.397, 23.753], [-1.765, 3.421, 23.81], [-10.321, 1.89, 23.722], [-0.087, 1.883, 23.828], [-5.231, 1.891, 23.744], [-9.44, 5.132, 23.779], [-14.612, 5.149, 23.79], [-4.353, 5.15, 23.747]]}}], "notes_on_the_results": {"notes": ["the search could add or remove atoms at the chemical potentials given, as if from a reservoir, and the interface energy includes what that gained; had the two crystals been their only source, with pure elements left over, the same cells would give 1.71 J/m², or less if those elements reacted in turn"]}, "run_times": ["structure search with the learned potential PET-MAD, 8 runs (149 to 296 atoms): 996 to 1,674 s each on 16 vCPUs (AMD EPYC).", "r²SCAN relaxation in our DFT code, 2 runs (264 to 296 atoms): 248 to 417 s each on 60 vCPUs (AMD EPYC, Intel Xeon).", "r²SCAN single point in our DFT code (264 atoms): 1,976 s on 60 vCPUs (Intel Xeon).", "r²SCAN single point in our DFT code, 2 runs (216 to 296 atoms): 166 to 258 s each on 60 vCPUs (AMD EPYC).", "r²SCAN relaxation in our DFT code, 2 runs (171 to 216 atoms): 362 to 445 s each on 16 vCPUs (AMD EPYC).", "r²SCAN single point in our DFT code (171 atoms): 354 s on 16 vCPUs (AMD EPYC)."]}